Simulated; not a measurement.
{"formula": "Y3CoAlS7", "space_group": "P6_3", "property": "a calculation that gave no result", "of": {"calculation": "the electrons' response", "settings": {"functional": "hse06"}}, "method": {"name": "the electrons' response in HSE06, for the crystal as relaxed in r²SCAN", "program": "dft"}, "notes": ["The remaining notes are on the crystal's structure and ground state.", "r²SCAN can choose the wrong magnetic order, or give one to a crystal that really has none."], "caution": "The crystal's structure or ground state is in some doubt; see the notes after the results.", "structure": {"cell": {"a": 9.6, "c": 6.146}, "sites": [["Y", "6c", 0.1543, 0.3777, 0], ["Co", "2a", 0, 0, 0.3281], ["Al", "2b", "1/3", "2/3", 0.426], ["S", "2b", "1/3", "2/3", 0.7887], ["S", "6c", 0.0912, 0.5698, 0.2713], ["S", "6c", 0.1019, 0.2351, 0.5929]], "relaxed_in": "r²SCAN", "starting_structure": "a calculated one from the Materials Project"}, "ground_state": {"method": "r²SCAN", "program": "dft", "energy_above_hull_meV_per_atom": 29, "magnetic_order": "antiferromagnetic", "kind_of_order_is_decided_in_this_method": false}, "notes_on_the_results": {"notes": ["It was stopped before it finished.", "The remaining notes are on the crystal's structure and ground state.", "In its magnetic order, a distortion shifts atoms by up to 0.02 Å, which is averaged out in the structure that is given.", "Without a U, the gap in r²SCAN of a compound with moments on an open d shell can be several times too narrow."]}, "run_times": {"this_calculation": ["HSE06 single point (48 atoms, 12 k-points, spin-polarised): 8.6 min on 16 vCPUs (AMD EPYC).", "HSE06 DFPT permittivity and Born charges with their ground state, unfinished (48 atoms, 12 k-points, spin-polarised): 11 h on 32 vCPUs (AMD EPYC).", "Together these used 361 vCPU-hours."]}}